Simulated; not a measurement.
{"formula": "LaOI", "space_group": "P4/nmm", "property": "orbital make-up of the electronic states", "method": {"name": "r²SCAN+rVV10, with Löwdin's projections of the states", "program": "our DFT code", "known_error": "In our tests on 61 crystals, our DFT code and VASP agreed within 0.05 eV on a centre and 1 point on a share nine times in ten, but another choice of orbitals often changes a share by 10 to 60% of itself, and typically moves a centre by 0.1 eV, or by 0.3 for an early metal's d and 0.7 for a metal's p."}, "notes": ["Our DFT code projects the states on free atoms' orbitals, made orthogonal by Löwdin's method, and our own script averages over energy, so counts and shares are approximate.", "A shell's centre is the mean energy of the middle 80% of its filled states, over all its element's atoms, and its marks are the means around their 10% and 90% points. Its count includes its share of the bonds, so a formally empty shell has one too.", "What a shell has below the lowest energy that is counted, as in the 2s bands of N, O and F, is left out, so its count can be short.", "Energies are from the valence-band top, and states are counted down to −12 eV. A shell may have gaps between its marks, so its centre is a mean and needn't be a level. Weight in a distant band can pull a mark far out, and the centre too.", "The shares of the highest filled and the lowest empty state are means over any states that are degenerate with them. Those within 0.3 eV can differ, since a flatter band nearby can outweigh that state.", "The rest of the states lies in shells that aren't named, such as most elements' outer s, or in no orbital, as between the atoms. Most metals' empty p shells aren't projected on, so their neighbours' counts and shares take in part of that weight.", "The d shell of La is wide enough to take in part of the neighbours' states, so its weight in the filled states can be too high.", "The f shell of La is empty in the free atom, so its count is mixed in from other states, and its weight in the filled states depends much on the projection.", "r²SCAN puts the empty f levels of La too low, so their share of the lowest empty states can be too high.", "These states are calculated without spin–orbit coupling, which would split I 5p.", "The remaining notes are on the crystal's structure and ground state.", "The gap in r²SCAN+rVV10 is typically 20 to 30% too narrow, by our tests.", "With spin–orbit coupling a gap in r²SCAN+rVV10 is usually too narrow, so it needn't be nearer the real one than the gap without."], "values": {"filled_shells": {"La 5d": {"electrons_per_atom": 1.3, "centre_eV": -2.51, "lower_mark_eV": -5.1, "upper_mark_eV": -1.2}, "La 4f": {"electrons_per_atom": 0.2, "centre_eV": -1.64, "lower_mark_eV": -2.8, "upper_mark_eV": -0.5}, "O 2p": {"electrons_per_atom": 4.7, "centre_eV": -2.23, "lower_mark_eV": -3.0, "upper_mark_eV": -1.1}, "I 5p": {"electrons_per_atom": 5.3, "centre_eV": -1.2, "lower_mark_eV": -2.5, "upper_mark_eV": -0.4}}, "shares_within_0.3_eV_of_the_valence_band_top_percent": {"I 5p": 83, "O 2p": 12, "La 5d": 2, "La 4f": 2, "the rest": 2}, "shares_within_0.3_eV_of_the_conduction_band_bottom_percent": {"La 4f": 51, "La 5d": 38, "I 5p": 1, "the rest": 10}, "shares_of_the_highest_filled_state_percent": {"I 5p": 82, "O 2p": 14, "La 5d": 1, "La 4f": 1, "the rest": 2}, "shares_of_the_lowest_empty_state_percent": {"La 4f": 45, "La 5d": 42, "the rest": 13}}, "structure": {"origin_choice": 2, "cell": {"a": 4.153, "c": 9.135}, "sites": [["La", "2c", 0.25, 0.25, 0.1297], ["O", "2a", 0.75, 0.25, 0], ["I", "2c", 0.25, 0.25, 0.666]], "relaxed_in": "r²SCAN+rVV10", "starting_structure": "a measured one from the Crystallography Open Database"}, "ground_state": {"method": "r²SCAN+rVV10", "program": "our DFT code", "energy_above_hull_meV_per_atom": 0, "magnetic_order": "none"}, "run_times": {"this_property": ["Our DFT code, r²SCAN+rVV10 single point with density of states (6 atoms, 108 k-points, 1,176-point k-mesh for the density of states): 8 s on 16 vCPUs (AMD EPYC)."]}}